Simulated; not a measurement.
{"formula": "BaGaN", "space_group": "C2/m", "property": "surface energy and work function", "of": {"face": "(1 1 -2)", "termination": "Ga, with Ba2N2 at 0.49 Å beneath it as cut"}, "method": {"name": "r²SCAN on a slab", "program": "dft", "known_error": "In our r²SCAN tests on four faces of Fe and Ni, work functions were 0.25 to 1.0 eV too low, and Fe's mean surface energy matched measurement; other magnets' are untested."}, "notes": ["Those differ slightly, which adds to the error of any difference between the runs, and can by itself fail a check.", "The slab was started in the crystal's magnetic order, and no other was tried at the face.", "The surface stress is rough: in our test on one face of a metal, it went from 0.8 to 1.9 N/m with the mesh and the thickness.", "The cut breaks 12.7 Ba–Ga (3.60 to 3.65 Å), 8.4 Ba–N (2.96 to 2.98 Å) and 2.1 Ga–Ga (2.52 Å) bonds per nm², for the two new faces together.", "The slab is bare and stoichiometric. A learned potential (PET-OMat) chose its cut and starting positions, from which r²SCAN relaxed it. A reconstruction may have been missed, and no other thickness was tried."], "caution": "The crystal's structure or ground state is in some doubt; see the notes after the results.", "values": {"surface_energy_J_per_m2": 0.55, "work_function_eV": 2.41, "tensile_surface_stress_averaged_over_directions_N_per_m": 0.3, "outer_atoms_move_out_from_slab_middle_A": {"Ga": -0.25}}, "structure": {"cell": {"a": 7.66, "b": 4.307, "c": 8.79, "beta": 102.98}, "sites": [["Ba", "4i", 0.0803, 0, 0.3043], ["Ga", "4i", 0.3347, 0, 0.9997], ["N", "4i", 0.4205, 0, 0.4646]], "relaxed_in": "r²SCAN", "starting_structure": "a calculated one from the Alexandria database", "slab": {"atoms": 48, "thickness_A": 11.9, "surface_cell": {"a": 8.79, "b": 11.15, "gamma": 75.2}}}, "ground_state": {"method": "r²SCAN", "program": "dft", "energy_above_hull_meV_per_atom": 53, "magnetic_order": "antiferromagnetic"}, "notes_on_the_results": {"notes": ["The remaining notes are on the crystal's structure and ground state.", "Learned potentials relaxed some other structures of this formula and put them higher, and DFT didn't calculate them, so one may still be lower.", "Only some starts reach its moments, and DFT often gives such a metal moments that the real one lacks, so this one's may not be real."]}, "run_times": {"this_property": ["The learned potential PET-OMat, first guess at the structure, which DFT may not use (12 atoms): 9 s on 4 vCPUs (AMD EPYC).", "The learned potential PET-OMat, screening and relaxations of candidate slabs, 3 runs (at most 96 atoms): from 62 s (1 face) to 6.1 min (14 faces) on 16 vCPUs (Intel Xeon), summing to 8.6 min.", "r²SCAN relaxation in a fixed cell, 2 runs (spin-polarised, cell with vacuum): 2.5 min (24 atoms, 45 k-points, 7 steps) and 3.0 min (48 atoms, 20 k-points, 5 steps) on 16 vCPUs (AMD EPYC).", "r²SCAN single point, 2 runs (spin-polarised): 52 s (12 atoms, 770 k-points) and 2.6 min (48 atoms, 35 k-points, cell with vacuum) on 16 vCPUs (AMD EPYC).", "r²SCAN single point (24 atoms, 104 k-points, spin-polarised, cell with vacuum): 13 s on one H100 GPU.", "r²SCAN single point (12 atoms, 832 k-points, spin-polarised): 69 s on 4 vCPUs (AMD EPYC 9R45).", "r²SCAN relaxation in a fixed cell, with its SCF unconverged (48 atoms, 25 k-points, spin-polarised, cell with vacuum): 42 min on 16 vCPUs (Intel Xeon).", "r²SCAN relaxation in a fixed cell (48 atoms, 25 k-points, spin-polarised, cell with vacuum, 8 steps): 4.8 h on 32 vCPUs (Intel Xeon).", "r²SCAN single point, with its SCF unconverged (48 atoms, 56 k-points, spin-polarised, cell with vacuum): 3.1 h on 16 vCPUs (Intel Xeon).", "r²SCAN single point (48 atoms, 56 k-points, spin-polarised, cell with vacuum): 2.5 h on 32 vCPUs (Intel Xeon).", "r²SCAN single point, 5 runs (spin-polarised): from 49 s (12 atoms, 936 k-points) to 5.2 min (36 atoms, 52 k-points, cell with vacuum) on 16 vCPUs, summing to 13 min.", "r²SCAN relaxation in a fixed cell, 3 runs (36 atoms, 27 k-points, spin-polarised, cell with vacuum): from 1.7 min (6 steps) to 7.3 min (9 steps) on 16 vCPUs, summing to 12 min.", "Together these used 306 vCPU-hours and 13 s of an H100.", "These runs were for 6 cuts of its faces together."]}}